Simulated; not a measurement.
{"formula": "Zn2GeS4", "space_group": "I-42m", "property": "spin–orbit splittings at the band edges", "method": {"name": "r²SCAN with spin–orbit coupling", "program": "dft", "known_error": "In our tests on 11 semiconductors with no atom heavier than tellurium, r²SCAN's split-off energies were typically 5% under the measured ones (in Carrier and Wei, arXiv:cond-mat/0403409), while its gaps are usually too narrow, and its spin splittings have had only one test against measurement (Sakano et al., arXiv:1205.3005)."}, "notes": ["The bands, and so the gap, were made self-consistent with spin–orbit coupling, with no atom moved.", "The remaining notes are on the crystal's structure and ground state.", "The gap in r²SCAN is typically 20 to 30% too narrow, by our tests."], "structure": {"cell": {"a": 5.458, "c": 9.984}, "sites": [["Zn", "4d", 0, 0.5, 0.25], ["Ge", "2a", 0, 0, 0], ["S", "8i", 0.2444, 0.2444, 0.1179]], "relaxed_in": "r²SCAN", "starting_structure": "a calculated one from the Materials Project"}, "values": {"r²SCAN_gap_without_the_coupling_eV": 2.95, "r²SCAN_gap_with_the_coupling_eV": 2.94, "valence_top_at": "Γ", "conduction_bottom_at": "Γ", "valence_split_off_energy_eV": 0.07, "valence_spin_splitting_meV": 3, "valence_spin_splitting_coefficient_α_eV_Å": 0.11, "conduction_spin_splitting_meV": 0, "conduction_spin_splitting_coefficient_α_eV_Å": "under 0.05"}, "ground_state": {"method": "r²SCAN", "program": "dft", "energy_above_hull_meV_per_atom": 7, "magnetic_order": "none"}, "notes_on_the_results": {"notes": ["Without the coupling, the valence edge at Γ has three levels within 83 meV. With it, the second pair of levels there lies 68 meV lower than the first, and the third 125 meV lower. That fits one threefold level which the crystal field has split, with a split-off energy of 70 meV, though the levels' orbitals weren't examined.", "Without the coupling, the conduction edge isn't a threefold level that lies clear of the other bands, so it gets no split-off energy.", "Spins at the valence edge: the band's two branches lie 2.6 meV apart. The edge lies 0.012 Å⁻¹ from Γ, where time reversal makes them meet, and under 1 meV higher than the band there. Near Γ they part by 2αk, with a linear coefficient α of 0.11 eV Å across [0 0 1] and next to nothing along it. The spins turn the opposite way to k as k goes round the point, in Dresselhaus's pattern. Their component along any one axis makes up at most 50% of their squared length, with each direction of k weighted by its splitting squared.", "Spins at the conduction edge: the band's two branches lie within 1 meV of each other. Near Γ they have no splitting that is linear in k, or one with a coefficient under 0.05 eV Å."]}, "run_times": {"this_property": ["r²SCAN+SOC single point with band energies (7 atoms, 75 k-points, with a search for the band edges): 52 s on 16 vCPUs (AMD EPYC)."]}}